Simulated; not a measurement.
{"fragment": "Al(CH3)3", "formula": "AlC3H9", "covered_by": "Al*, 16 in the cell, or 14.3 a nm²", "face": "Mo(110)", "about": "Part of a network of reactions for the thermal atomic layer deposition of Mo on itself. The slab was cut from the crystal at rev-vdW-DF2's lattice (a = 3.149 Å), and is 6.7 Å thick, with its lowest 50% of atoms held. In rev-vdW-DF2's tests of this slab with Cl, CO and an adatom, a finer k-mesh than the energies' moved an energy of adsorption by up to 0.03 eV (1.5%), a wider cell (where the site was the same) by 0.02 eV (0.8%), and more held layers by 0.02 eV (0.9%), where the percentages are of those energies' mean size. ", "method": "Plane-wave PAW DFT in our DFT code. rev-vdW-DF2 made the structures and vibrations, from starts that learned potentials proposed, and r²SCAN+rVV10, optB88-vdW and RPBE are single points on those structures. optB88-vdW is close kin to rev-vdW-DF2, so their agreement shows little. RPBE has no dispersion, so it binds large fragments too weakly, to the slab and to each other. A star marks what is adsorbed. Energies are electronic, with no zero-point energy unless they say so. PET-MAD ran with D3 dispersion. The slab is Mo64, with its lowest 32 atoms held, in a cell of 1.12 nm² by 27.5 Å, with a dipole correction. Its k-mesh is 2×2 shifted for structures and 3×3 for energies, which are extrapolated from a Gaussian smearing of 0.2 eV. Each energy had a search for lower electronic states. rev-vdW-DF2's also tested for a magnet, and the other methods have spin only where it found one. In a bond or a structure the slab's atoms are marked (s) and the layer's (l), and z is from the slab's highest atom under the layer alone. Atoms count as bonded within 1.22 times the sum of their covalent radii plus 0.1 Å, and hollows of different stacking aren't told apart. Wavenumbers are with the slab held still, so by the reduced mass the stretch of a bond to one of its atoms is too low, by up to about half where that atom is much the lighter. The layer is held still too, so the stretch of a heavy atom's bond to one of its light atoms can be several times too low. The layer serves as the surface. Its atoms stay near their places in the lowest arrangement found in which all touch the slab, and none of the slab's moves by over about 1.8 Å. Each energy is taken against that layer alone. Whatever the equation names is added to the whole layer. Whether such a layer would form, or last at a process's temperature, isn't tested here.", "the_layer_alone_in_rev-vdW-DF2": {"copies_by_their_bonds": {"Al to 3 Mo": 16}, "contacts_of_bonding_length_between_copies": {"Al–Al": 48}}, "known_errors": ["Against 9 binding energies of H, O and small molecules on Ru, Rh and Ir, derived from measurements, the mean absolute error was 0.33 eV (29% of the mean size) in rev-vdW-DF2, 0.49 (43%) in r²SCAN+rVV10, 0.33 (29%) in optB88-vdW and 0.29 (25%) in RPBE. In rev-vdW-DF2, all of them were too strong. RPBE's error is mostly that of NH₃ and two alkanes, which it binds too weakly or not at all. In rev-vdW-DF2, 7 differences between them of over 0.2 eV (0.61 on average) were 25% off, and 100% had the right sign. So rev-vdW-DF2 missed our pass mark (0.2 eV and 25%, with differences under 50% off and 85% right in sign). Trends between faces are barely tested. No measured case had a halogen, a precursor or a large ligand, or was on Mo or a compound.", "In all 26 whole reactions that were checked against tabulated enthalpies (of metal halides, carbonyls and RuO₄), all four methods put the way from the gaseous precursor to the film too far uphill, by a mean 1.6 to 1.9 eV a molecule (47% to 57% of the mean size). Their spread doesn't show this error, and how it's shared among the steps is unknown.", "That check is of clean faces. Among spectators only two values were checked, water's binding among O on Ru and CO's barrier to burning among O on Rh (with 0.44 of a layer, against the measured 0.5), and the mean absolute error was 0.18 eV (20% of the mean size) in rev-vdW-DF2, 0.33 (37%) in r²SCAN+rVV10, 0.18 (21%) in optB88-vdW and 0.27 (30%) in RPBE. These are too few for a pass.", "A lower arrangement may exist. A fragment that is no step's reactant has seldom had such a start.", "Of 161 random states and tops on covered faces, a search twice as long from another seed found one lower by over 0.1 eV for 29 (18%), by 1.12 eV at most, and only a higher one for 25. It found one for 1 of the 2 that had none.", "In 14 random cases with no spin in the narrower cells, VASP's r²SCAN+rVV10 gave the saddles' heights over their two ends within 0.008 eV of this program's on average (1.0% of their mean size), and 0.04 eV at worst."], "search": "The learned potential PET-MAD relaxed 112 starts, and then 64 changes to the lowest. The starts brought the free molecule down onto the layer, and as that could bond its centre to the surface, 48 more were docked. Another learned potential relaxed the lowest again, with more starts. DFT relaxed 5 of the proposed structures.", "reaction": "Al(CH3)3(g) → Al(CH3)3*", "its_energy_eV": {"covered": {"rev-vdW-DF2": -0.65, "r²SCAN+rVV10": -0.72, "optB88-vdW": -0.69, "RPBE": 0.15, "range": "0.87 eV, 157% of their mean size (0.07 eV without RPBE)", "signs": "differ, but only by RPBE's"}, "clean": {"rev-vdW-DF2": -1.86, "r²SCAN+rVV10": -2.17, "optB88-vdW": -1.77, "RPBE": -0.57}}, "rise_from_the_clean_face_eV": {"rev-vdW-DF2": 1.21, "r²SCAN+rVV10": 1.45, "optB88-vdW": 1.08, "RPBE": 0.71, "range": "0.74 eV, 67% of their mean size (0.37 eV without RPBE)", "signs": "agree"}, "in_rev-vdW-DF2": {"bonded": "Al to 3 Al", "bonded_on_the_clean_face": "Al to 3 Mo; C to 1 Mo (×3)", "bonds_to_the_slab_Å": {"Al1–Al(l)": [2.9, 3.08, 3.08]}, "own_bonds_Å": {"Al1–C2": 2.01, "Al1–C6": 2.0, "Al1–C10": 2.01}, "bader_charge_e": -0.14, "bader_charges_e": {"Al1": 2.1, "C2": -0.71, "C6": -0.69, "C10": -0.71}, "work_function_eV": {"the_layer_alone": 4.59, "with_it": 4.67}, "wavenumbers_cm-1": "36 47 55 87 102 108 145 146 161 176 179 202 485 518 540 568 572 595 677 700 701 1148 1150 1161 1379 1386 1388 1391 1391 1405 2879 2881 2900 2969 2970 2977 3002 3009 3011", "structure_Å": "Al1 0.00 0.00 4.83; C2 0.11 1.95 5.33; H3 1.04 2.48 5.08; H4 -0.75 2.58 5.06; H5 0.09 1.85 6.44; C6 1.51 -1.07 5.58; H7 2.51 -0.69 5.32; H8 1.48 -2.14 5.33; H9 1.40 -0.99 6.68; C10 -1.80 -0.75 5.34; H11 -1.98 -1.81 5.09; H12 -1.71 -0.69 6.44; H13 -2.68 -0.16 5.06; Al(l) 1.13 -0.80 2.29; Al(l) -1.54 -0.72 2.26; Al(l) 0.16 1.69 2.26"}, "doubts": ["Some of these results are doubtful; see the notes after them."], "notes_on_the_results": {"doubts": ["In rev-vdW-DF2 1 of 5 starts of Al(CH3)3* didn't stay as they were. The lowest of those became Al(CH3)2* + CH3*, 0.47 eV below the given state, which may be short-lived.", "In rev-vdW-DF2 3 of 5 starts of Al(CH3)3* on the clean face didn't stay as they were. The lowest of those became Al(CH3)* + 2 CH3*, 1.31 eV below the given state, which may be short-lived."]}, "run_times": ["a search for a fragment's layers with the learned potential PET-MAD (82 atoms): 610 s on 16 vCPUs (AMD EPYC).", "anneals by molecular dynamics, and relaxations with a learned potential, and not DFT (80 atoms): 119 s on one shared H100.", "relaxations with a learned potential, and not DFT, 2 runs (80 to 93 atoms): 1 to 20 s each on one shared H100.", "rev-vdW-DF2 relaxation of a slab in our DFT code, 7 runs (80 to 93 atoms): 33 to 480 s each on 16 vCPUs (AMD EPYC, Intel Xeon).", "rev-vdW-DF2 single point on a slab in our DFT code, with a search for lower electronic states, 4 runs (80 to 93 atoms): 63 to 523 s each on 16 vCPUs (AMD EPYC, Intel Xeon).", "a search for a fragment's poses with the learned potential PET-MAD (93 atoms): 696 s on 16 vCPUs (AMD EPYC).", "r²SCAN+rVV10 single point on a slab in our DFT code, with a search for lower electronic states, 2 runs (80 to 93 atoms): 182 to 371 s each on 16 vCPUs (AMD EPYC, Intel Xeon).", "optB88-vdW single point on a slab in our DFT code, with a search for lower electronic states, 2 runs (80 to 93 atoms): 82 to 86 s each on 16 vCPUs (AMD EPYC, Intel Xeon).", "RPBE single point on a slab in our DFT code, with a search for lower electronic states, 2 runs (80 to 93 atoms): 42 to 85 s each on 16 vCPUs (AMD EPYC).", "rev-vdW-DF2 force constants of an adsorbate by finite differences in our DFT code, 3 runs (93 atoms): 711 to 1,095 s each on 16 vCPUs (AMD EPYC, Intel Xeon)."]}